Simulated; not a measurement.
{"formula": "La6Ge2TeSe3", "space_group": "C2/m", "property": "plasma frequency and Fermi velocity", "method": {"name": "r²SCAN+rVV10", "program": "The DFT code and BoltzTraP2 26.3.1", "known_error": "In our tests on 28 metals, its plasma frequencies missed the measured ones by 13% in the median and were mostly too high, most of all in the magnets Fe and FeSn, at 1.7 and 2.6 times the measured."}, "notes": ["BoltzTraP2 interpolated the bands from 4057 irreducible k-points. The sums over the Fermi surface are at 300 K, without spin–orbit coupling. The plasma frequency is Drude's, unscreened. All electrons are taken to have one mean free path λ, which isn't calculated. Correlations that make electrons heavier are left out."], "structure": {"cell": {"a": 19.111, "b": 4.404, "c": 8.797, "beta": 102.56}, "sites": [["La", "4i", 0.1693, 0, 0.5782], ["La", "4i", 0.1721, 0, 0.0971], ["La", "4i", 0.4951, 0, 0.7345], ["Ge", "4i", 0.334, 0, 0.668], ["Te", "2a", 0, 0, 0], ["Se", "2c", 0, 0, 0.5], ["Se", "4i", 0.3364, 0, 0.1655]], "relaxed_in": "r²SCAN+rVV10", "starting_structure": "a calculated one from the Alexandria database"}, "values": {"plasma_frequency_eV": 3.15, "rms_fermi_velocity_1e5_m_per_s": 5.78, "resistivity_times_mean_free_path_1e-16_ohm_m2": 29.3, "lowest_plasma_frequency_eV": 2.97, "highest_plasma_frequency_eV": 3.28, "resistivity_times_mean_free_path_along_best_axis_1e-16_ohm_m2": 27.4, "resistivity_times_mean_free_path_along_worst_axis_1e-16_ohm_m2": 32.0}, "ground_state": {"method": "r²SCAN+rVV10", "program": "dft", "energy_above_hull_meV_per_atom": 28, "magnetic_order": "none"}, "notes_on_the_results": {"notes": ["The plasma frequency is 3.28 eV along b, 3.20 along a and 2.97 normal to the ab plane, with a root mean square of 3.15. On their own k-mesh, these sums have 0.34 states per eV and atom at the Fermi level.", "The resistivity times λ is 27.4 × 10⁻¹⁶ Ω m² along b, 28.8 at 6° from a and 32.0 at 6° from the normal to the ab plane, with a harmonic mean of 29.3."]}, "run_times": {"this_property": ["r²SCAN+rVV10 single point with band energies, 11 runs (12 atoms, 144 k-points): from 22 s (bands at 69 k-points) to 2.8 min (bands at 1,352 k-points) on 16 vCPUs (Intel Xeon), summing to 20 min.", "BoltzTraP2, band interpolation and Boltzmann transport, 4 runs (12 atoms, 3 bands): from 3 s (69 irreducible k-points) to 6 s (1,171 irreducible k-points) on 4 vCPUs (Intel Xeon), summing to 15 s.", "BoltzTraP2, band interpolation and Boltzmann transport (12 atoms, 3 bands, 4,057 irreducible k-points): 39 s on 32 vCPUs (AMD EPYC).", "Together these used 5.8 vCPU-hours."]}}